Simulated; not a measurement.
{"formula": "C7H4ONBr", "space_group": "P2_1", "property": "orbital make-up of the electronic states", "method": {"name": "r²SCAN+rVV10, with Löwdin's projections of the states", "program": "our DFT code", "known_error": "In our tests on 61 crystals, our DFT code and VASP agreed within 0.05 eV on a centre and 1 point on a share nine times in ten, but another choice of orbitals often changes a share by 10 to 60% of itself, and typically moves a centre by 0.1 eV, or by 0.3 for an early metal's d and 0.7 for a metal's p."}, "notes": ["Our DFT code projects the states on free atoms' orbitals, made orthogonal by Löwdin's method, and our own script averages over energy, so counts and shares are approximate.", "A shell's centre is the mean energy of the middle 80% of its filled states, over all its element's atoms, and its marks are the means around their 10% and 90% points. Its count includes its share of the bonds, so a formally empty shell has one too.", "Energies are from the valence-band top, and states are counted down to −12 eV. A shell may have gaps between its marks, so its centre is a mean and needn't be a level. Weight in a distant band can pull a mark far out, and the centre too.", "The shares of the highest filled and the lowest empty state are means over any states that are degenerate with them. Those within 0.3 eV can differ, since a flatter band nearby can outweigh that state.", "The rest of the states lies in shells that aren't named, such as most elements' outer s, or in no orbital, as between the atoms.", "These states are calculated without spin–orbit coupling, which would split Br 4p.", "The remaining notes are on the crystal's structure and ground state.", "In a crystal of molecules, the gap in r²SCAN+rVV10 was typically 35 to 45% narrower than by G₀W₀ in our tests."], "caution": "Some of these results are doubtful; see the notes after them.", "structure": {"cell": {"a": 3.771, "b": 9.518, "c": 8.854, "beta": 96.94}, "sites": [["C", "2a", 0.0355, 0, 0.2877], ["C", "2a", 0.079, 0.2588, 0.2714], ["C", "2a", 0.109, 0.7492, 0.87], ["C", "2a", 0.1582, 0.4927, 0.8594], ["C", "2a", 0.1575, 0.132, 0.3525], ["C", "2a", 0.1626, 0.904, 0.3967], ["C", "2a", 0.2199, 0.6169, 0.9348], ["H", "2a", 0.154, 0.7909, 0.4058], ["H", "2a", 0.1675, 0.3592, 0.3189], ["H", "2a", 0.1761, 0.844, 0.9347], ["H", "2a", 0.2488, 0.393, 0.9084], ["O", "2a", 0.3403, 0.9714, 0.5145], ["N", "2a", 0.3409, 0.1164, 0.4892], ["Br", "2a", 0.4499, 0.6175, 0.1379]], "relaxed_in": "r²SCAN+rVV10", "starting_structure": "a measured one from the Crystallography Open Database"}, "values": {"filled_shells": {"C 2p": {"electrons_per_atom": 2.7, "centre_eV": -5.17, "lower_mark_eV": -10.0, "upper_mark_eV": -1.1}, "H 1s": {"electrons_per_atom": 0.7, "centre_eV": -6.45, "lower_mark_eV": -10.3, "upper_mark_eV": -3.6}, "O 2p": {"electrons_per_atom": 3.9, "centre_eV": -5.75, "lower_mark_eV": -9.6, "upper_mark_eV": -2.7}, "N 2p": {"electrons_per_atom": 3.3, "centre_eV": -3.48, "lower_mark_eV": -9.1, "upper_mark_eV": -0.5}, "Br 4p": {"electrons_per_atom": 5.0, "centre_eV": -2.44, "lower_mark_eV": -5.4, "upper_mark_eV": -1.0}}, "shares_within_0.3_eV_of_the_valence_band_top_percent": {"C 2p": 66, "N 2p": 20, "Br 4p": 12, "O 2p": 1, "the rest": 1}, "shares_within_0.3_eV_of_the_conduction_band_bottom_percent": {"C 2p": 71, "N 2p": 12, "O 2p": 12, "Br 4p": 1, "the rest": 3}, "shares_of_the_highest_filled_state_percent": {"C 2p": 63, "N 2p": 21, "Br 4p": 16, "the rest": 1}, "shares_of_the_lowest_empty_state_percent": {"C 2p": 72, "N 2p": 12, "O 2p": 12, "Br 4p": 1, "the rest": 3}}, "ground_state": {"method": "r²SCAN+rVV10", "program": "our DFT code", "energy_above_hull_meV_per_atom": 459, "magnetic_order": "none"}, "notes_on_the_results": {"notes": ["What a shell has below the lowest energy that is counted, as in the 2s bands of N, O and F, is left out, so its count can be short. That limit may run through a band here, so the marks and centres of H 1s may depend on it."]}, "run_times": {"this_property": ["Our DFT code, r²SCAN+rVV10 single point with density of states (28 atoms, 63 k-points, 630-point k-mesh for the density of states): 66 s on 16 vCPUs (AMD EPYC)."]}}